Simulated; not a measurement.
{"material": "amorphous Ti₀.₆Si₀.₄O₂ on monolayer MoSe₂", "family": "amorphous insulators on monolayer channels", "design": {"channel": "MoSe2", "host": "Ti", "guest": "Si", "share": 0.4, "nitrogen": 0}, "what": "one cell of amorphous Ti₀.₆Si₀.₄O₂", "formula": "Ti21O70Si14", "method": "Quenched from the melt with the learned potential PET-MAD, which also gave the vibrations, and relaxed with its cell in r²SCAN (our DFT code). The gap with vibrations is from one snapshot, so its difference from the gap at rest is noisy. A gap is at Γ. It passes over one filled level for every 20 anions, and up to as many empty ones that are spread over fewer than ten atoms. The optical permittivity is from r²SCAN in VASP.", "check_against_measurements": {"summary": "This method failed its check, against 20 barriers for holes by photoemission on MoS₂ and WS₂ of one or more layers. A change of insulator was 1.31 eV off (root mean square), where 0.5 was allowed and predicting no change gives 1.28. The values were 1.0 eV off, and the worst, one each of TiO₂ and ZnO, 2.5 eV. Three changes of channel on silica were 0.95 eV off, against 0.57. Six conduction edges by internal photoemission were from 0.4 eV too low to 1.4 eV too high. These figures are from before hydrogen was tethered to the anions in the melt. The channel's gap, which the barrier for electrons subtracts, is unchecked, as are the density, the permittivity and the bonds.", "properties": {}}, "caveats": ["By our own rule, a cell is partly crystallised if its cations' strongest Bragg peak is over half a perfect crystal's. Glassy ones have 0.15 to 0.4 of it, and some lie between.", "The hybrid's gaps of these glasses can miss those of real films by about 2 eV either way. Silica's is 9.9 eV against a measured 8.9 (Afanas'ev and Stesmans, 2000)."], "quench_ps": 13.8, "partly_crystallised": false, "density_g_cm3": 2.694, "optical_permittivity_zz": 3.2, "gap_ev": {"r2scan": 3.737, "hse06": 4.976, "dielectric_dependent_pbe0": 6.387, "dielectric_dependent_pbe0_with_vibrations": 6.226}, "cations": {"Si": {"anions_around": 4.0, "median_bond_angstrom": 1.618}, "Ti": {"anions_around": 5.048, "median_bond_angstrom": 1.87}}, "largest_force_left_ev_angstrom": 0.054, "structure_from_learned_potential": {"lattice_angstrom": [[11.599, 0.0, 0.0], [0.0, 11.599, 0.0], [0.0, 0.0, 11.599]], "sites_fractional": [["O", 0.1296, 0.6395, 0.6578], ["Si", 0.1198, 0.6389, 0.5163], ["Ti", 0.1846, 0.8198, 0.3208], ["O", 0.6287, 0.4926, 0.0272], ["Si", 0.3401, 0.8789, 0.6822], ["Si", 0.8907, 0.1389, 0.314], ["O", 0.8009, 0.8919, 0.5577], ["O", 0.6204, 0.0618, 0.7955], ["O", 0.1728, 0.3928, 0.2182], ["O", 0.364, 0.8165, 0.2771], ["O", 0.804, 0.1021, 0.2093], ["O", 0.3961, 0.259, 0.1554], ["O", 0.59, 0.0574, 0.5635], ["Ti", 0.9739, 0.4709, 0.7874], ["O", 0.0607, 0.9395, 0.9605], ["Ti", 0.2639, 0.2078, 0.4664], ["Si", 0.2608, 0.6329, 0.7064], ["Ti", 0.0605, 0.0999, 0.9646], ["Si", 0.7984, 0.148, 0.0775], ["Si", 0.4651, 0.0312, 0.509], ["O", 0.8639, 0.0653, 0.4284], ["O", 0.5595, 0.9021, 0.2111], ["O", 0.024, 0.6192, 0.8879], ["O", 0.8076, 0.2889, 0.0766], ["O", 0.4118, 0.8835, 0.8022], ["Si", 0.5925, 0.0435, 0.9315], ["Ti", 0.3513, 0.4949, 0.5095], ["O", 0.5386, 0.6605, 0.8821], ["O", 0.393, 0.4837, 0.2342], ["Ti", 0.6654, 0.5349, 0.17], ["O", 0.8397, 0.4976, 0.9126], ["O", 0.1807, 0.7515, 0.4595], ["O", 0.3974, 0.6201, 0.4231], ["O", 0.5957, 0.7961, 0.4436], ["O", 0.0217, 0.1117, 0.2681], ["Ti", 0.1156, 0.5305, 0.1795], ["O", 0.1441, 0.9015, 0.1663], ["Ti", 0.318, 0.3477, 0.2576], ["Ti", 0.3841, 0.6381, 0.2738], ["O", 0.2249, 0.6481, 0.2347], ["O", 0.1495, 0.1805, 0.5677], ["O", 0.9099, 0.106, 0.0048], ["O", 0.1284, 0.4246, 0.8082], ["Ti", 0.3515, 0.1506, 0.0532], ["Ti", 0.6281, 0.7875, 0.2931], ["O", 0.3235, 0.3514, 0.4276], ["O", 0.1691, 0.7427, 0.0128], ["O", 0.3838, 0.1421, 0.535], ["O", 0.7806, 0.7773, 0.2982], ["Ti", 0.1672, 0.0594, 0.2355], ["O", 0.194, 0.5187, 0.0188], ["O", 0.2588, 0.6379, 0.8436], ["O", 0.6831, 0.1075, 0.0147], ["O", 0.1895, 0.5266, 0.474], ["O", 0.0615, 0.2846, 0.0006], ["Ti", 0.9156, 0.3651, 0.9954], ["O", 0.6068, 0.2521, 0.6848], ["Si", 0.7835, 0.3801, 0.3821], ["Ti", 0.9218, 0.7225, 0.2479], ["O", 0.2231, 0.9547, 0.6884], ["O", 0.5602, 0.6509, 0.2306], ["O", 0.185, 0.1095, 0.0727], ["Ti", 0.8829, 0.6326, 0.9955], ["O", 0.0918, 0.126, 0.8149], ["O", 0.3273, 0.5204, 0.662], ["O", 0.3561, 0.0244, 0.1725], ["O", 0.6243, 0.7998, 0.7024], ["O", 0.4982, 0.438, 0.5482], ["O", 0.462, 0.0123, 0.3726], ["O", 0.9159, 0.4941, 0.6451], ["Si", 0.0829, 0.8429, 0.0557], ["Ti", 0.5463, 0.8092, 0.8373], ["Ti", 0.1149, 0.0666, 0.6724], ["O", 0.9262, 0.334, 0.8338], ["O", 0.6532, 0.4879, 0.7498], ["O", 0.7674, 0.6919, 0.9162], ["O", 0.9853, 0.0068, 0.615], ["O", 0.763, 0.6389, 0.5573], ["O", 0.326, 0.7436, 0.6566], ["O", 0.7154, 0.352, 0.5001], ["O", 0.8658, 0.2742, 0.3414], ["O", 0.9641, 0.7659, 0.0882], ["O", 0.4664, 0.0935, 0.9656], ["Ti", 0.6227, 0.3936, 0.6217], ["Si", 0.6508, 0.1213, 0.6733], ["Si", 0.1577, 0.6287, 0.9355], ["Ti", 0.6946, 0.7809, 0.5661], ["O", 0.2962, 0.2661, 0.9456], ["O", 0.2041, 0.9693, 0.362], ["O", 0.0044, 0.5892, 0.2665], ["O", 0.6994, 0.4243, 0.2771], ["O", 0.601, 0.9048, 0.9486], ["O", 0.2429, 0.1872, 0.3123], ["Si", 0.858, 0.019, 0.5596], ["Si", 0.4315, 0.9415, 0.2554], ["O", 0.9825, 0.653, 0.4953], ["O", 0.0204, 0.8135, 0.3133], ["Si", 0.8794, 0.5668, 0.5308], ["O", 0.7985, 0.6136, 0.1395], ["Ti", 0.6631, 0.5633, 0.8849], ["Ti", 0.1826, 0.3666, 0.942], ["O", 0.9814, 0.4888, 0.0742], ["O", 0.7865, 0.1063, 0.6431], ["O", 0.8647, 0.4875, 0.4179], ["O", 0.414, 0.9213, 0.5734]]}, "structure_after_r2scan": {"lattice_angstrom": [[11.652, 0.597, -0.096], [0.597, 12.015, -0.194], [-0.096, -0.194, 11.122]], "sites_fractional": [["O", 0.1422, 0.6395, 0.6496], ["Si", 0.1251, 0.6545, 0.5071], ["Ti", 0.1989, 0.8303, 0.3313], ["O", 0.6231, 0.4812, 0.0078], ["Si", 0.357, 0.8629, 0.6936], ["Si", 0.9004, 0.1397, 0.3082], ["O", 0.8202, 0.8856, 0.5245], ["O", 0.6193, 0.0895, 0.7997], ["O", 0.1689, 0.3866, 0.204], ["O", 0.3721, 0.8112, 0.2813], ["O", 0.7993, 0.1181, 0.2103], ["O", 0.3991, 0.2401, 0.1802], ["O", 0.5857, 0.0167, 0.5745], ["Ti", 0.9548, 0.481, 0.8219], ["O", 0.0269, 0.9507, 0.982], ["Ti", 0.2553, 0.1946, 0.4791], ["Si", 0.2681, 0.6235, 0.7133], ["Ti", 0.0405, 0.1013, 0.972], ["Si", 0.7694, 0.1721, 0.081], ["Si", 0.462, 0.9991, 0.5132], ["O", 0.8811, 0.0701, 0.4252], ["O", 0.5582, 0.8686, 0.1889], ["O", 0.0092, 0.63, 0.8998], ["O", 0.7671, 0.308, 0.086], ["O", 0.4528, 0.8808, 0.7966], ["Si", 0.5805, 0.064, 0.9334], ["Ti", 0.3618, 0.4859, 0.4818], ["O", 0.5728, 0.6777, 0.8742], ["O", 0.3557, 0.4793, 0.2817], ["Ti", 0.676, 0.5249, 0.1536], ["O", 0.8027, 0.5692, 0.8735], ["O", 0.1885, 0.7626, 0.474], ["O", 0.4055, 0.6288, 0.4386], ["O", 0.6077, 0.7766, 0.4154], ["O", 0.0239, 0.0995, 0.2463], ["Ti", 0.1609, 0.5449, 0.2419], ["O", 0.1506, 0.896, 0.1708], ["Ti", 0.3037, 0.3286, 0.2726], ["Ti", 0.3978, 0.6386, 0.2854], ["O", 0.2383, 0.6739, 0.2424], ["O", 0.142, 0.1639, 0.5756], ["O", 0.8774, 0.1438, 0.9878], ["O", 0.1041, 0.4178, 0.8523], ["Ti", 0.3374, 0.1527, 0.0587], ["Ti", 0.6473, 0.7586, 0.261], ["O", 0.3012, 0.3368, 0.4491], ["O", 0.1602, 0.7549, 0.9907], ["O", 0.3769, 0.1129, 0.5398], ["O", 0.7932, 0.7906, 0.2948], ["Ti", 0.1773, 0.051, 0.2302], ["O", 0.1691, 0.5386, 0.0551], ["O", 0.2461, 0.596, 0.8507], ["O", 0.6501, 0.1344, 0.031], ["O", 0.1838, 0.5474, 0.4263], ["O", 0.0421, 0.2598, 0.0211], ["Ti", 0.8929, 0.3277, 0.9892], ["O", 0.6007, 0.2309, 0.6294], ["Si", 0.8212, 0.3876, 0.3856], ["Ti", 0.942, 0.7413, 0.2677], ["O", 0.2392, 0.9475, 0.7075], ["O", 0.5569, 0.6241, 0.2246], ["O", 0.1852, 0.0943, 0.064], ["Ti", 0.858, 0.6805, 0.9852], ["O", 0.0753, 0.1145, 0.8186], ["O", 0.3382, 0.5196, 0.6399], ["O", 0.3554, 0.0129, 0.1733], ["O", 0.6604, 0.8129, 0.6898], ["O", 0.5055, 0.4183, 0.49], ["O", 0.4764, 0.9876, 0.3709], ["O", 0.9432, 0.5216, 0.6644], ["Si", 0.0738, 0.8469, 0.0609], ["Ti", 0.5989, 0.8214, 0.8403], ["Ti", 0.1181, 0.0495, 0.6756], ["O", 0.8784, 0.3537, 0.83], ["O", 0.6219, 0.4626, 0.7268], ["O", 0.7786, 0.7828, 0.9187], ["O", 0.997, 0.9861, 0.6122], ["O", 0.778, 0.6424, 0.5427], ["O", 0.3324, 0.7338, 0.6993], ["O", 0.746, 0.3628, 0.5009], ["O", 0.8936, 0.273, 0.3388], ["O", 0.964, 0.7778, 0.1018], ["O", 0.4442, 0.105, 0.9512], ["Ti", 0.6203, 0.3717, 0.5925], ["Si", 0.648, 0.1048, 0.6615], ["Si", 0.1444, 0.6277, 0.9467], ["Ti", 0.7143, 0.7872, 0.5416], ["O", 0.2633, 0.281, 0.9926], ["O", 0.2165, 0.9746, 0.3715], ["O", 0.0152, 0.5963, 0.2472], ["O", 0.7397, 0.4489, 0.2824], ["O", 0.6091, 0.9333, 0.9546], ["O", 0.2302, 0.1847, 0.3156], ["Si", 0.8706, 0.0049, 0.5486], ["Si", 0.4373, 0.9229, 0.25], ["O", 0.986, 0.6637, 0.4857], ["O", 0.0319, 0.8312, 0.331], ["Si", 0.9034, 0.5722, 0.5365], ["O", 0.76, 0.6401, 0.124], ["Ti", 0.6503, 0.5424, 0.8632], ["Ti", 0.1358, 0.3788, 0.0061], ["O", 0.9512, 0.457, 0.0206], ["O", 0.7846, 0.0814, 0.6385], ["O", 0.9111, 0.4733, 0.4339], ["O", 0.4106, 0.8912, 0.565]]}, "run_times": ["r²SCAN and HSE06 on the channel in our DFT code, 2 runs (3 to 12 atoms): 10 to 58 s each on 16 vCPUs (AMD EPYC).", "melt, quench and vibrations of the glass with PET-MAD, 6 runs (105 atoms): 3,016 to 3,149 s each on 4 vCPUs (AMD EPYC).", "r²SCAN relaxation of the glass in our DFT code, 6 runs (105 atoms): 225 to 812 s each on 16 vCPUs (AMD EPYC, Intel Xeon).", "levels of the glass in our DFT code, once with HSE06 and twice with dielectric-dependent PBE0, 6 runs (105 atoms): 251 to 456 s each on 16 vCPUs (AMD EPYC, Intel Xeon).", "melt and quench of the film with PET-MAD, 16 runs (141 atoms): 1,020 to 3,281 s each on 4 vCPUs (AMD EPYC, Intel Xeon).", "relaxation of the sheet on the film with PET-MAD and D3, 16 runs (177 atoms): 425 to 999 s each on 4 vCPUs (AMD EPYC).", "r²SCAN+rVV10 relaxation of the stack in our DFT code, 16 runs (177 atoms): 89 to 363 s each on 16 vCPUs (AMD EPYC, Intel Xeon)."]}